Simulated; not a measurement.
{"formula": "ZnGeAs2", "space_group": "I-42d", "property": "the elastic constants, and the bulk, shear and Young's moduli", "method": {"name": "small strains, starting from the crystal as relaxed in PBEsol", "program": "our DFT code", "run_in": "PBEsol", "as_run": ["Our DFT code strained the relaxed crystal, in PBEsol."], "in_general": "The cell is strained slightly along each independent direction, its atoms are relaxed, and the elastic constants are read from the stresses, in the ground state's own method and magnetic order. The moduli are Hill's means for a dense polycrystal at 0 K. They say how a perfect crystal gives at first, and nothing of when it yields or breaks. Our DFT code, VASP or ABINIT gives the forces and stresses, and our own scripts fit the constants to them. Outside our DFT code they also relax the atoms, and they correct VASP's stress for its cutoff."}, "notes": ["Our DFT code strained the relaxed crystal, in PBEsol."], "values": {"bulk_modulus_in_GPa": 68, "shear_modulus_in_GPa": 40, "Young's_modulus_in_GPa": 101}, "structure": {"cell": {"a": 5.654, "c": 11.186}, "sites": [["Zn", "4a", 0, 0, 0], ["Ge", "4b", 0, 0, 0.5], ["As", "8d", 0.2488, 0.25, 0.125]], "relaxed_in": "PBEsol", "starting_structure": "a measured one from the Crystallography Open Database"}, "notes_on_the_results": {"notes": ["Elastic constants in GPa (atoms relaxed under strains of about 1%, x along a and y in the plane of a and b): C₁₁ = 105, C₁₂ = 50.2, C₁₃ = 50.4, C₃₃ = 104, C₄₄ = 52.3, C₆₆ = 51.6.", "A polycrystal, by Hill's mean: bulk modulus 68.4 GPa, shear modulus 40.1 GPa, Young's modulus 101 GPa, Poisson's ratio 0.25."]}, "run_times": {"this_calculation": ["Our DFT code, PBEsol relaxation in a fixed cell for the elastic constants, 4 runs (8 atoms, 12×12×12 k-mesh): from 1.9 min (4 steps) to 2.9 min (5 steps) on 16 vCPUs (Intel Xeon), summing to 10 min."]}}